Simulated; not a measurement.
{"formula": "MgIrZnSi", "space_group": "P-6m2", "property": "Mössbauer parameters", "of": {"nucleus": "193Ir"}, "method": {"name": "r²SCAN", "program": "dft", "known_error": "These runs use's own PAW data, which differ from the ground state's."}, "notes": ["Spin–orbit coupling is left out, which can move the gradients at and beside Ir. In our tests it moved some heavy elements' by next to nothing, and Bi's in Bi₂Se₃ by over half."], "structure": {"cell": {"a": 4.102, "c": 8.519}, "sites": [["Mg", "2g", 0, 0, 0.3207], ["Ir", "1a", 0, 0, 0], ["Ir", "1d", "1/3", "2/3", 0.5], ["Zn", "2h", "1/3", "2/3", 0.1656], ["Si", "1e", "2/3", "1/3", 0], ["Si", "1f", "2/3", "1/3", 0.5]], "relaxed_in": "r²SCAN", "starting_structure": "a calculated one from the Open Quantum Materials Database"}, "values": {"sites": {"Ir1": {"isomer_shift_mm_per_s": 0.65, "quadrupole_splitting_mm_per_s": -0.87, "Vzz_1e21_V_per_m2": -5.63, "asymmetry": 0, "Vzz_axis": "along c"}, "Ir2": {"isomer_shift_mm_per_s": 0.74, "quadrupole_splitting_mm_per_s": 0.38, "Vzz_1e21_V_per_m2": 2.46, "asymmetry": 0, "Vzz_axis": "along c"}}, "mean_isomer_shift_mm_per_s": 0.69}, "ground_state": {"method": "r²SCAN", "program": "dft", "energy_above_hull_meV_per_atom": 0, "magnetic_order": "none"}, "notes_on_the_results": {"notes": ["The parameters are for atoms at rest. Velocities are for the γ ray of 73 keV. The splitting has the sign of eQVzz, for the ground level's tabulated quadrupole moment Q of +751 mb (Stone, IAEA, INDC(NDS)-0833, 2021). A site's number counts its element's sites in the structure's order.", "By Löwdin's projections in the DFT code, Ir1's d orbitals hold 8.42 electrons, and dxy + dx²−y² − (dxz + dyz)/2 − dz² is −0.15, with z along the axis of Vzz; Ir2's d orbitals hold 8.42 electrons, and dxy + dx²−y² − (dxz + dyz)/2 − dz² is −0.06, with z along the axis of Vzz. These counts move charge from anions to cations, so they compare only between sites with like neighbours, and to about 0.03 electron. A positive imbalance makes Vzz more positive, but uneven p orbitals, which aren't counted, often outweigh it.", "The isomer shift is against Ir metal, from the density at the nucleus by a straight line that is fitted to the measured shifts of 7 sites. So few sites make the known error itself unsure, and five of them are complex ions, which we calculated in salts of our own choice."]}, "run_times": {"this_property": ["r²SCAN single point with electric field gradients (8 atoms, 4,000 k-points): 75 s on 4 vCPUs (Intel Xeon).", "r²SCAN single point with electric field gradients on a coarser k-mesh as a check (8 atoms, 2,048 k-points): 50 s on 4 vCPUs (Intel Xeon).", "r²SCAN single point (8 atoms, 864 k-points): 22 s on 4 vCPUs (AMD EPYC).", "Together these used 9.8 vCPU-minutes."]}}